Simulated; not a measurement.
{"formula": "La2CuZrO6", "space_group": "P2_1/m", "property": "refractive index and optical absorption", "method": {"name": "r²SCAN by independent particles, moved to HSE06's gap, without excitons, local fields, phonons or spin–orbit coupling", "program": "dft", "known_error": "We have no test on magnets, and in our tests on 54 other crystals with direct gaps over 1.2 eV, it missed the refractive index measured below the gap by 3% on average."}, "notes": ["The onsets share the error of HSE06's gap. In our tests on nine magnetic oxides of copper, HSE06's gap was always wider than the measured one, by 1.4 eV on average.", "Coordinates of k are in the reciprocal axes of the conventional cell.", "The remaining notes are on the crystal's structure and ground state.", "r²SCAN can choose the wrong magnetic order, or give one to a crystal that really has none."], "caution": "Some of these results are doubtful; see the notes after them.", "structure": {"cell": {"a": 7.83, "b": 7.839, "c": 8.657, "beta": 91.8}, "sites": [["La", "2e", 0.207, 0.25, 0.2391], ["La", "2e", 0.2285, 0.25, 0.8051], ["La", "2e", 0.7176, 0.25, 0.2276], ["La", "2e", 0.7149, 0.25, 0.7917], ["Cu", "2a", 0, 0, 0], ["Cu", "2b", 0.5, 0, 0], ["Zr", "2c", 0, 0, 0.5], ["Zr", "2d", 0.5, 0, 0.5], ["O", "2e", 0.0834, 0.25, 0.5393], ["O", "2e", 0.4709, 0.25, 0.4123], ["O", "2e", 0.5266, 0.25, 0.0123], ["O", "2e", 0.9696, 0.25, 0.9683], ["O", "4f", 0.0533, 0.5566, 0.7309], ["O", "4f", 0.2484, 0.5529, 0.4273], ["O", "4f", 0.2506, 0.0312, 0.042], ["O", "4f", 0.4378, 0.0545, 0.7265]], "relaxed_in": "r²SCAN", "starting_structure": "a calculated one from the Materials Project"}, "values": {"refractive_index_at_long_wavelengths": 2.12, "electronic_permittivity": 4.48, "refractive_index_at_589_nm": 2.19, "refractive_index_at_589_nm_by_polarisation": {"perpendicular to the ab plane": 2.05, "along a": 2.25, "along b": 2.26}, "birefringence_at_long_wavelengths": 0.146, "birefringence_at_589_nm": 0.206, "abbe_number": 18, "onset_of_direct_absorption_at_1_per_μm_eV": 3.29, "onset_above_band_gap_eV": 0.1, "onset_of_direct_absorption_at_10_per_μm_eV": 3.57, "direct_absorption_at_589_nm_per_μm": 0, "efficiency_of_an_ideal_solar_cell_0.5_μm_thick_by_direct_absorption_percent": 2.3}, "ground_state": {"method": "r²SCAN", "program": "dft", "energy_above_hull_meV_per_atom": 29, "magnetic_order": "antiferromagnetic"}, "notes_on_the_results": {"notes": ["Every transition is moved up by 2.39 eV, which makes the least direct gap 3.24 eV, as in HSE06. The band gap in HSE06 is 3.19 eV, and without phonons nothing is absorbed between the two.", "The transition across r²SCAN's least direct gap, at the zone-boundary point k = (0, 0, 0.5), is forbidden or nearly so: its Kane energy 2|p|²/m is under 0.01 eV. No transition at that point up to 3.0 eV higher has a mean Kane energy of 1 eV.", "Some polarisation reaches 1 per μm at 3.27 eV, and at 3.99 eV all of them do, a spread of 0.72 eV. The first polarisation lies along b and the last nearly perpendicular to the ab plane, 90° apart.", "Up to 10 eV, the mean ε₂, smoothed by 0.1 eV, has peaks of 3.4 at 4.2 eV and 5.4 at 8.8 eV.", "Sunlight (AM1.5G) offers 1.1 mA/cm² above the band gap of 3.19 eV, of which a film 500 nm thick on a mirror, with no reflection at its front, absorbs 0.9. With only the radiative loss of a perfect absorber with that gap, a film's efficiency would be 2.3%. That is as uncertain as the absorption near the edge.", "The shift exceeds the gap that it corrects, so the strength of the absorption near the edge is uncertain. Where that absorption is strong, the index is uncertain too, even at long wavelengths. In a magnet one shift for all transitions is crude, and those within an ion's own shell, which colour many such crystals, are missing. r²SCAN misplaces the f levels of La, so the transitions from or to them are unreliable.", "The remaining notes are on the crystal's structure and ground state.", "Without a U, the gap in r²SCAN of a compound with moments on an open d shell can be several times too narrow."]}, "run_times": {"this_property": ["HSE06 single point with band energies (40 atoms, 3×3×3 k-mesh, bands at 7 k-points, spin-polarised): 2.1 min on 32 vCPUs (AMD EPYC).", "r²SCAN single point with independent-particle optics (40 atoms, 90 k-points, 410 bands, k·p interpolation between the k-points, spin-polarised): 5.8 min on 16 vCPUs (AMD EPYC).", "r²SCAN single point with independent-particle optics (40 atoms, 90 k-points, 1 k-point for the optics, 167 empty bands, spin-polarised): 3.7 min on 16 vCPUs (AMD EPYC).", "Together these used 3.7 vCPU-hours."]}}